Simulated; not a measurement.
{"formula": "NiPd3Zn12", "space_group": "P4/mmm", "property": "electric field gradients and quadrupole couplings", "method": {"name": "r²SCAN", "program": "our DFT code", "known_error": "In our tests on 74 crystals, 83 quadrupole couplings of various elements lay typically 10% from the measured ones, and within 25% four times in five, though small ones can be far off."}, "notes": ["The gradients are for atoms at rest. Vzz is the tensor's principal value of largest size. A coupling is the size of eQVzz/h, for the isotope's tabulated quadrupole moment Q (Stone, IAEA, INDC(NDS)-0833, 2021). A site's number counts its element's sites in the structure's order.", "The gradient at Ni is less sure than the known error says. In our repeats of gradients over 0.3 × 10²¹ V/m² that passed our other checks, our DFT code's and VASP's sizes differed by over a quarter at 17 of 48 sites of Ni and 12 of 44 of Ir, against 4% of all others."], "caution": "Some of these results are doubtful; see the notes after them.", "structure": {"cell": {"a": 3.794, "c": 15.053}, "sites": [["Ni", "1a", 0, 0, 0], ["Pd", "1b", 0, 0, 0.5], ["Pd", "2g", 0, 0, 0.2447], ["Zn", "1c", 0.5, 0.5, 0], ["Zn", "1d", 0.5, 0.5, 0.5], ["Zn", "2h", 0.5, 0.5, 0.2455], ["Zn", "4i", 0, 0.5, 0.1169], ["Zn", "4i", 0, 0.5, 0.3724]], "relaxed_in": "r²SCAN", "starting_structure": "a calculated one from the Alexandria database"}, "values": {"sites": {"Ni": {"Vzz_1e21_V_per_m2": 0.27, "asymmetry": 0.0, "isotope": "61Ni", "quadrupole_coupling_size_MHz": 1.04, "highest_NQR_line_MHz": 0.52}, "Pd1": {"Vzz_1e21_V_per_m2": null}, "Pd2": {"Vzz_1e21_V_per_m2": null}, "Zn1": {"Vzz_1e21_V_per_m2": 1.94, "asymmetry": 0.0, "Vzz_axis": "along c", "isotope": "67Zn", "quadrupole_coupling_size_MHz": 5.72, "highest_NQR_line_MHz": 1.72}, "Zn2": {"Vzz_1e21_V_per_m2": 1.95, "asymmetry": 0.0, "Vzz_axis": "along c", "isotope": "67Zn", "quadrupole_coupling_size_MHz": 5.75, "highest_NQR_line_MHz": 1.73}, "Zn3": {"Vzz_1e21_V_per_m2": 2.56, "asymmetry": 0.0, "Vzz_axis": "along c", "isotope": "67Zn", "quadrupole_coupling_size_MHz": 7.57, "highest_NQR_line_MHz": 2.27}, "Zn4": {"Vzz_1e21_V_per_m2": 1.94, "asymmetry": 0.45, "Vzz_axis": "at right angles to c", "isotope": "67Zn", "quadrupole_coupling_size_MHz": 5.73, "highest_NQR_line_MHz": 1.66}, "Zn5": {"Vzz_1e21_V_per_m2": 1.95, "asymmetry": 0.07, "Vzz_axis": "at right angles to c", "isotope": "67Zn", "quadrupole_coupling_size_MHz": 5.74, "highest_NQR_line_MHz": 1.72}}}, "ground_state": {"method": "r²SCAN", "program": "our DFT code", "energy_above_hull_meV_per_atom": 28, "magnetic_order": "none"}, "notes_on_the_results": {"notes": ["In 10²¹ V/m², Vzz comes out as +0.02 (asymmetry 0.00) at Pd1 and −0.01 (asymmetry 0.00) at Pd2. That isn't given as a value, since it changes much with the k-points.", "At Zn2, a coarser mesh of k-points changes the gradient by 5%.", "At Zn5, a coarser mesh of k-points changes the gradient by 6%.", "At Ni, a coarser mesh of k-points may change the gradient by up to a quarter, or by 0.04 × 10²¹ V/m² where it is small."]}, "run_times": {"this_property": ["Our DFT code, r²SCAN single point with electric field gradients (16 atoms, 864 k-points): 19 s on 16 vCPUs (AMD EPYC).", "Our DFT code, r²SCAN single point with electric field gradients (16 atoms, 392 k-points): 49 s on 4 vCPUs (Intel Xeon).", "Together these used 8.3 vCPU-minutes."]}}